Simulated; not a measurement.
{"formula": "Ca2La2Co", "space_group": "P4/mmm", "property": "plasma frequency and Fermi velocity", "method": {"name": "r²SCAN", "program": "The DFT code and BoltzTraP2 26.3.1", "known_error": "In our tests on 28 metals, its plasma frequencies missed the measured ones by 13% in the median and were mostly too high, most of all in the magnets Fe and FeSn, at 1.7 and 2.6 times the measured."}, "notes": ["BoltzTraP2 interpolated the bands from 128 irreducible k-points. The sums over the Fermi surface are at 300 K, without spin–orbit coupling. The plasma frequency is Drude's, unscreened. All electrons are taken to have one mean free path λ, which isn't calculated. Correlations that make electrons heavier are left out.", "The remaining notes are on the crystal's structure and ground state.", "r²SCAN puts the magnetic metals Cr, Fe and Co too low in energy beside many of their compounds, so one that has been made can seem unstable, most of all where that element is among its competing phases."], "values": {"plasma_frequency_eV": 2.71, "rms_fermi_velocity_1e5_m_per_s": 3.4, "resistivity_times_mean_free_path_1e-16_ohm_m2": 25.1}, "structure": {"cell": {"a": 5.367, "c": 5.952}, "sites": [["Ca", "1a", 0, 0, 0], ["Ca", "1c", 0.5, 0.5, 0], ["La", "2e", 0, 0.5, 0.5], ["Co", "1b", 0, 0, 0.5]], "relaxed_in": "r²SCAN", "starting_structure": "a calculated one from the Alexandria database"}, "ground_state": {"method": "r²SCAN", "program": "dft", "energy_above_hull_meV_per_atom": 68, "magnetic_order": "none"}, "notes_on_the_results": {"notes": ["On their own k-mesh, these sums have 0.83 states per eV and atom at the Fermi level.", "The resistivity times λ is 25.0 × 10⁻¹⁶ Ω m² in the ab plane and 25.3 along c, with a harmonic mean of 25.1."]}, "run_times": {"this_property": ["r²SCAN single point with band energies, 2 runs (5 atoms, 256 k-points): 13 s (bands at 58 k-points) and 15 s (bands at 128 k-points) on 4 vCPUs.", "r²SCAN single point with band energies (5 atoms, 256 k-points, bands at 320 k-points): 10 s on 16 vCPUs (AMD EPYC).", "BoltzTraP2, band interpolation and Boltzmann transport, 2 runs (5 atoms, 6 bands): 4 s (58 irreducible k-points) and 4 s (128 irreducible k-points) on 4 vCPUs (Intel Xeon).", "Together these used 5.1 vCPU-minutes."]}}